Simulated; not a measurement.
{"formula": "CaBiVO5", "space_group": "Pbca", "property": "spin–orbit splittings at the band edges", "method": {"name": "r²SCAN with spin–orbit coupling", "program": "dft", "known_error": "In our tests on 11 semiconductors with no atom heavier than tellurium, r²SCAN's split-off energies were typically 5% under the measured ones (in Carrier and Wei, arXiv:cond-mat/0403409), while its gaps are usually too narrow, and its spin splittings have had only one test against measurement (Sakano et al., arXiv:1205.3005)."}, "notes": ["The bands, and so the gap, were made self-consistent with spin–orbit coupling, with no atom moved.", "The crystal has an inversion, which with time reversal keeps every level twofold, so no band's spins are split.", "Coordinates of k are in the reciprocal axes of the conventional cell.", "The remaining notes are on the crystal's structure and ground state.", "With spin–orbit coupling a gap in r²SCAN is usually too narrow, so it needn't be nearer the real one than the gap without."], "caution": "The crystal's structure or ground state is in some doubt; see the notes after the results.", "structure": {"cell": {"a": 5.442, "b": 15.605, "c": 11.184}, "sites": [["Ca", "8c", 0.0059, 0.0527, 0.1408], ["Bi", "8c", 0.044, 0.7326, 0.1526], ["V", "8c", 0.0125, 0.0979, 0.5964], ["O", "8c", 0.0544, 0.1944, 0.6737], ["O", "8c", 0.1246, 0.5237, 0.8172], ["O", "8c", 0.1707, 0.623, 0.0254], ["O", "8c", 0.2057, 0.5669, 0.5476], ["O", "8c", 0.2445, 0.1555, 0.2682]], "relaxed_in": "r²SCAN", "starting_structure": "a measured one from the Crystallography Open Database"}, "values": {"r²SCAN_gap_without_the_coupling_eV": 3.63, "r²SCAN_gap_with_the_coupling_eV": 3.47, "valence_top_at": "near k = (0.29, 0, 0)", "conduction_bottom_at": "zone-boundary point k = (0, 0.5, 0)", "valence_spin_splitting_meV": 0, "valence_spin_splitting_coefficient_α_eV_Å": 0, "conduction_spin_splitting_meV": 0, "conduction_spin_splitting_coefficient_α_eV_Å": 0}, "ground_state": {"method": "r²SCAN", "program": "dft", "energy_above_hull_meV_per_atom": 0, "magnetic_order": "none"}, "notes_on_the_results": {"notes": ["Without the coupling, neither edge is a threefold level that lies clear of the other bands, so no split-off energy is given.", "The remaining notes are on the crystal's structure and ground state.", "Learned potentials relaxed some other structures of this formula and put them higher, and DFT didn't calculate them, so one may still be lower.", "The ground state's band edges weren't searched for again with spin–orbit coupling, so its gap with that may be too wide.", "Without spin–orbit coupling, a wide gap in r²SCAN of an oxide of Bi is typically within about 10% of the measured edge of absorption."]}, "run_times": {"this_property": ["r²SCAN+SOC single point with band energies (64 atoms, 12 k-points, with a search for the band edges over many further k-points): 83 s on 16 vCPUs (AMD EPYC)."]}}